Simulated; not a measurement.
{"formula": "PrNiSb2", "space_group": "P4/nmm", "property": "orbital make-up of the electronic states", "method": {"name": "r²SCAN, with Löwdin's projections of the states", "program": "our DFT code", "known_error": "In our tests on 61 crystals, our DFT code and VASP agreed within 0.05 eV on a centre and 1 point on a share nine times in ten, but another choice of orbitals often changes a share by 10 to 60% of itself, and typically moves a centre by 0.1 eV, or by 0.3 for an early metal's d and 0.7 for a metal's p."}, "notes": ["Our DFT code projects the states on free atoms' orbitals, made orthogonal by Löwdin's method, and our own script averages over energy, so counts and shares are approximate.", "A shell's centre is the mean energy of the middle 80% of its filled states, over all its element's atoms, and its marks are the means around their 10% and 90% points. Its count includes its share of the bonds, so a formally empty shell has one too.", "Energies are from the Fermi level, and states are counted down to −12 eV, or −17 for Pr 5d, Sb 5s and Sb 5p. A shell may have gaps between its marks, so its centre is a mean and needn't be a level. Weight in a distant band can pull a mark far out, and the centre too.", "Densities of states are of both spins, and are converged to about 5%, except beside narrow peaks and in dips. Those at the Fermi level are averaged over about 0.1 eV, so beside a steep edge they take in its tail.", "The rest of the states lies in shells that aren't named, such as most elements' outer s, or in no orbital, as between the atoms. Most metals' empty p shells aren't projected on, so their neighbours' counts and shares take in part of that weight.", "The d shell of Pr is wide enough to take in part of the neighbours' states, so its weight in the filled states and at the Fermi level can be too high.", "These states are calculated without spin–orbit coupling, which would split Sb 5p.", "The remaining notes are on the crystal's structure and ground state.", "Pr is calculated as trivalent, with its 4f electrons held in the core, so their moment and levels are left out. Its PAW file is pslibrary's, regenerated with an added f projector that was set by agreement with VASP.", "The ground state's values with spin–orbit coupling are our DFT code's without it, plus the changes that VASP finds in r²SCAN, since our DFT code can't add it with our PAW files that hold 4f electrons in the core."], "values": {"filled_shells": {"Pr 5d": {"electrons_per_atom": 2.3, "centre_eV": -2.56, "lower_mark_eV": null, "upper_mark_eV": -0.4}, "Ni 3d": {"electrons_per_atom": 9.0, "centre_eV": -1.73, "lower_mark_eV": -3.3, "upper_mark_eV": -0.6}, "Sb 5s": {"electrons_per_atom": 1.6, "centre_eV": -9.63, "lower_mark_eV": -11.0, "upper_mark_eV": -5.4}, "Sb 5p": {"electrons_per_atom": 3.5, "centre_eV": -3.11, "lower_mark_eV": -5.5, "upper_mark_eV": -1.0}}, "states_at_the_fermi_level_per_eV_per_atom": 0.57, "mean_states_per_eV_per_atom_in_ranges_from_the_fermi_level": {"−1.5 to 0 eV": 0.94, "−0.3 to 0 eV": 0.67, "0 to 0.3 eV": 0.41, "0 to 1.5 eV": 0.31}, "shares_at_the_fermi_level_percent": {"Ni 3d": 36, "Sb 5p": 32, "Pr 5d": 26, "Sb 5s": 2, "the rest": 4}, "states_at_the_fermi_level_per_eV_per_atom_of_its_element": {"Pr 5d": 0.58, "Ni 3d": 0.82, "Sb 5s": 0.028, "Sb 5p": 0.36}}, "structure": {"origin_choice": 2, "cell": {"a": 4.397, "c": 9.921}, "sites": [["Pr", "2c", 0.25, 0.25, 0.2428], ["Ni", "2a", 0.75, 0.25, 0], ["Sb", "2b", 0.75, 0.25, 0.5], ["Sb", "2c", 0.25, 0.25, 0.8734]], "relaxed_in": "r²SCAN", "starting_structure": "a calculated one from the Materials Project"}, "ground_state": {"method": "r²SCAN", "program": "our DFT code", "energy_above_hull_meV_per_atom": 44, "magnetic_order_without_4f_moments": "none"}, "notes_on_the_results": {"notes": ["Part of Pr 5d lies far down, among the s bands, which pull its lower mark down to −7.8 eV, so that isn't given as a value.", "Within 1.5 eV of the Fermi level the density of states, per eV and atom and averaged over about 0.1 eV, is highest (2.36) at the lower end of that range. Within 1.5 eV of the Fermi level it is lowest (0.22) at +1.25 eV."]}, "run_times": {"this_property": ["Our DFT code, r²SCAN single point with density of states (8 atoms, 256 k-points, 1,575-point k-mesh for the density of states): 17 s on 16 vCPUs (AMD EPYC)."]}}